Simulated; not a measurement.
{"formula": "C15H10N2O", "space_group": "P-1", "property": "effective masses", "method": {"name": "r²SCAN+rVV10 without spin–orbit coupling or phonons, as the bare bands' conductivity masses, averaged over each edge's carriers at 300 K", "program": "The DFT code and BoltzTraP2 26.3.1"}, "notes": ["A carrier's mass is the harmonic mean over directions.", "The distance to the next band is the least at one k-point, among the states within 0.1 eV of the edge.", "A density-of-states mass gives the effective density of states at 300 K, and can lie under the conductivity mass where a band isn't parabolic.", "Values are capped at 50 mₑ. A heavier mass is only rough, and the interpolation's noise can make it far too light.", "Coordinates of k are in the reciprocal axes of the conventional cell.", "The remaining notes are on the crystal's structure and ground state.", "In a crystal of molecules, the gap in r²SCAN+rVV10 was typically 35 to 45% narrower than by G₀W₀ in our tests."], "structure": {"cell": {"a": 6.609, "b": 8.778, "c": 9.586, "alpha": 91.95, "beta": 92.56, "gamma": 93.07}, "sites": [["C", "2i", -0.0189, 0.0837, 0.1681], ["C", "2i", 0.0164, 0.201, 0.0772], ["C", "2i", 0.1418, 0.0021, 0.2188], ["C", "2i", 0.2124, 0.2374, 0.0361], ["C", "2i", 0.2375, 0.2691, 0.5533], ["C", "2i", 0.2452, 0.3555, 0.9295], ["C", "2i", 0.2447, 0.3555, 0.6795], ["C", "2i", 0.2404, 0.3405, 0.4278], ["C", "2i", 0.2564, 0.5151, 0.6783], ["C", "2i", 0.2511, 0.5001, 0.4239], ["C", "2i", 0.2594, 0.5867, 0.5506], ["C", "2i", 0.2571, 0.5699, 0.2929], ["C", "2i", 0.2732, 0.7487, 0.5484], ["C", "2i", 0.3379, 0.0379, 0.1786], ["C", "2i", 0.3732, 0.1554, 0.0872], ["H", "2i", 0.1083, 0.7383, 0.9676], ["H", "2i", 0.1714, 0.9467, 0.8019], ["H", "2i", 0.1244, 0.4358, 0.9291], ["H", "2i", 0.1143, 0.9101, 0.289], ["H", "2i", 0.2323, 0.1455, 0.5561], ["H", "2i", 0.2356, 0.2734, 0.3308], ["H", "2i", 0.2642, 0.5848, 0.7738], ["H", "2i", 0.3929, 0.4175, 0.945], ["H", "2i", 0.4625, -0.0264, 0.2182], ["H", "2i", 0.525, 0.1818, 0.0525], ["O", "2i", 0.2399, 0.2747, 0.795], ["N", "2i", 0.2635, 0.6214, 0.1834], ["N", "2i", 0.2845, 0.8804, 0.5459]], "relaxed_in": "r²SCAN+rVV10", "starting_structure": "a measured one from the Crystallography Open Database"}, "values": {"electron_mass_mₑ": 10, "electron_masses_by_direction_mₑ": {"at 3° from [110]": 3.9, "at 19° from [1−10]": 34, "normal to the ab plane": "over 50"}, "electron_density_of_states_mass_mₑ": 8.6, "effective_density_of_conduction_states_at_300_K_per_cm3": 6.3e+20, "conduction_bottom_at": "zone-boundary point k = (−0.5, 0.5, 0.5)", "distance_to_the_next_conduction_band_eV": 0.08, "hole_mass_mₑ": 10, "hole_masses_by_direction_mₑ": {"at 7° from the normal to the bc plane": 5.8, "at 7° from c": 10, "at 4° from the normal to the ac plane": 43}, "hole_density_of_states_mass_mₑ": 7.7, "effective_density_of_valence_states_at_300_K_per_cm3": 5.3e+20, "valence_top_at": "zone-boundary point k = (0, 0.5, −0.5)", "distance_to_the_next_valence_band_eV": 0.0}, "ground_state": {"method": "r²SCAN+rVV10", "program": "dft", "energy_above_hull_meV_per_atom": 273, "magnetic_order": "none"}, "notes_on_the_results": {"notes": ["Electrons, whose edge lies at the zone-boundary point k = (−0.5, 0.5, 0.5): 3.91 mₑ at 3° from [110], 34.3 at 19° from [1−10] and 94 normal to the ab plane, with a harmonic mean of 10.2. Their density-of-states mass, with all bands and valleys, is 8.59 mₑ. At the edge's own wavevector, the next band lies 0.12 eV higher. Among the states within 0.1 eV of the edge, that vertical distance falls to about 0.08 eV.", "The remaining notes are on the crystal's structure and ground state.", "Its volume ends 8% smaller than in the measured structure from which it began. The calculation leaves out thermal and zero-point expansion."], "on_the_method": {"known_error": "We have no test on crystals of molecules or on bands as narrow as its electrons' and holes', whose masses depend strongly on the functional, and whose real carriers often hop as small polarons."}}, "run_times": {"this_property": ["r²SCAN+rVV10 single point with band energies, 4 runs (56 atoms, 20 k-points): from 23 s (bands at 300 k-points) to 51 s (bands at 320 k-points) on 16 vCPUs, summing to 2.4 min.", "BoltzTraP2, band interpolation and Boltzmann transport (56 atoms, 7 bands, 318 irreducible k-points): 3 s on 4 vCPUs (AMD EPYC).", "Together these used 39 vCPU-minutes."]}}